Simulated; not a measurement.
{"property": "formation energy and charge levels of a defect in a 2D semiconductor or insulator", "host": "monolayer SnS₂ (1T)", "formula": "SnS2", "defect": "an adatom of Mn", "symbol": "Mn_ad", "series": ["Adatoms on monolayer SnS₂, with what is put in changing", "Monolayers with Mn as an adatom, with the host changing"], "method": "Plane-wave PAW DFT in our DFT code, on a free-standing monolayer that repeats only in its plane, with no symmetry and no vibrations. r²SCAN+rVV10 made 89 rough relaxations in a cell of 36 sites at one k-point, from different sites, remade bonds, random moves and net spins, and from the lowest neutral shapes among 120 relaxations in a learned potential. The search had no starts from the learned potential PET-MAD. In 3,051 other cases its starts gave a neutral form over 0.1 eV (4% of a typical gap) below the other first starts' in 1.0%, and such a form of another defect in 2.4%. That test covered only neutral states. r²SCAN+rVV10 relaxed the lowest few at each charge in the main cell of 108 sites at Γ, and HSE06, which has no dispersion here, relaxed the lowest few of those, and each charge's shape at the next. r²SCAN+rVV10 also tried HSE06's lowest. rev-vdW-DF2 relaxed only r²SCAN+rVV10's lowest, or failing that HSE06's. Each of these three functionals has its own lattice, which is held. Forces were brought under 0.025 eV/Å. The charges from −2 to +2 were tried. The screened hybrid is a single point on HSE06's structure. It is r²SCAN with a share of exact exchange that follows the sheet's calculated screening, from 13% at short range to 100% at long range. Spin–orbit coupling is only in the values that name it, which are single points with any moment along the normal. Each listed charge's lowest state in the main cell was tested by our DFT code's search for lower electronic states. A charged cell is corrected to a lone defect by our own form of the dielectric-slab correction (after Komsa and others, Phys. Rev. X 4, 031044), with r²SCAN+rVV10's static polarisabilities and the far atoms' potentials.", "lab_check_and_known_error": "This kind missed its lab check for levels, sites and ionisation energies, and passed it for the type of doping. The levels were measured by tunnelling in Mo and W dichalcogenides on substrates, while these sheets are free, and are themselves uncertain by 0.1 to 0.35 eV. With spin–orbit shifts added, HSE06's one-electron levels missed 21 measured depths by 0.30 eV on average (14% of the gap, against a mark of 10%), mostly by being shallower, and ordered 87% of clearly different pairs rightly. Its charge transition levels missed 12 by 0.29 eV (15%), the screened hybrid's by 0.27 (14%), and both ordered only 55% rightly. HSE06 had the measured type of doping in 24 of 26 cases, and the site, shape or spin in 10 of 14, some of them measured on thicker crystals, and two hosts' ionisation energies missed by 3% on average. Before doubtful measurements were set aside those were 25 of 29, 10 of 15 and, for three hosts, 6%. No formation energy was checked against a measurement. In r²SCAN+rVV10, and mostly in Mo and W dichalcogenides, a cell about twice as large moved formation energies and levels by 0.02 eV on average (under 1% of the mean energy or gap), though a shallow carrier's can move by 0.2. In that functional VASP repeated 49 formation energies to 0.02 eV on average (0.7% of their mean size), and 99 levels to under 0.01 eV (0.3% of the gap). In 59 cases from across this kind, a search with three times the starts found an HSE06 state that was over 0.1 eV lower (4% of a typical gap) at 10 of 195 charges, by up to 0.85 eV, though at none in a Mo or W dichalcogenide.", "definitions": "A defect counts as named while its guests stay near their sites and no other atom leaves its own by most of a bond. Other defects of the same atoms, such as swaps, weren't searched in full. Charge transition levels are thermodynamic, between the lowest shapes and spins found at each charge, and include the weakly screened energy of charging a sheet in vacuum. Of the band gaps, only the screened hybrid's and G₀W₀'s have that energy too, so a level just beyond another method's edge (a negative depth) can be inside a free sheet's gap. The screened hybrid's depths can be a few tenths of an eV too large, as its gap is mostly wider than G₀W₀'s and lacks spin–orbit coupling. A substrate or a dielectric would narrow the gap, and make donors and acceptors shallower. A carrier spreads over the cell if its mean weight on the outer half of the atoms is over 60% of that on all. A charge that is only such a carrier isn't counted, and a method that doesn't hold a charge has no value for its levels. A defect that is positive at mid-gap acts as a donor, and one that is negative as an acceptor, while a neutral one may still be a deep trap. There two charges are given where a level lies within 0.1 eV, and a neutral defect's spread carrier counts as given up. The screening length is 2π times the in-plane polarisability. One-electron levels are Kohn–Sham eigenvalues above that method's valence band, aligned by the far atoms with no charge correction. They're among the ten bands on either side of the last filled one, less those that spread over the cell. Without spin or spin–orbit coupling each holds two electrons. HSE06's solid reservoirs have r²SCAN+rVV10's cells, which are scaled to its own minimum unless they hold layers, chains or molecules. In a limit that is rich in one of the host's elements, the monolayer sets the other's, and no further compound is considered. A method in which the monolayer is unstable against its elements has no such limits. Heights count from the bent sheet, and nearest atoms are in Å from the defect's middle, with z along the normal. Moments are Hirshfeld's. A small v is a vacancy.", "notes": ["The functionals differ over magnetic metals, and HSE06 suits them least, so formation energies from metallic Mn are less sure, though the levels don't rest on that. In HSE06, r²SCAN+rVV10 and rev-vdW-DF2 that metal has 4.0, 2.8 and 0.5 μB, and a cohesion of 2.3, 3.3 and 4.0 eV an atom.", "At the charge -1, HSE06 didn't hold a further electron at the defect.", "At the charge -2, r²SCAN+rVV10 didn't hold a further electron at the defect."], "host_values": {"lattice_constants_Å": {"HSE06": [3.66], "r²SCAN+rVV10": [3.655], "rev-vdW-DF2": [3.683]}, "bonds_in_HSE06_Å": {"Sn–S": [2.56]}, "band_gap_eV": {"HSE06": 2.52, "screened hybrid": 3.58, "r²SCAN+rVV10": 1.95, "rev-vdW-DF2": 1.48, "r²SCAN+rVV10 with spin–orbit coupling": 1.96, "G₀W₀ from r²SCAN, on HSE06's structure": 3.38}, "valence_band_from_the_vacuum_eV": {"HSE06": -7.44, "screened hybrid": -8.03, "r²SCAN+rVV10": -7.11, "rev-vdW-DF2": -6.95, "r²SCAN+rVV10 with spin–orbit coupling": -7.11}, "static_screening_length_in_r²SCAN+rVV10_Å": 46.2, "carriers_trapped_by_the_perfect_sheet": {"about": "In the same cells and methods, the sheet with no defect was searched for a pair of holes or of electrons that traps itself, from joined atoms and broken bonds, and in HSE06 for a single carrier, from a few distortions. A positive depth means that they are lower trapped than in the band, and a negative one that the state is metastable. No barrier to trapping was calculated, and none of this was checked against a measurement.", "states": [{"carriers": "two holes", "structure_in_HSE06": "Of the host's atoms, these have drawn together: S–S from 3.66 to 2.11 Å. Of the host's atoms, these have drawn apart: S–Sn from 2.56 to 3.73 Å and S–Sn from 2.56 to 3.74 Å. The sheet bends by 0.2 Å across the cell.", "transition": "(+2/0)", "above_the_valence_band_eV": {"HSE06": 0.08, "screened hybrid": 0.51, "r²SCAN+rVV10": -0.37}}]}, "formation_energy_eV_per_formula_unit": {"HSE06": -1.36, "r²SCAN+rVV10": -1.38, "rev-vdW-DF2": -1.11}}, "formation_energy_when_neutral_eV": {"caution": "Some of these results are doubtful; see the notes after them.", "from α-Mn": {"HSE06": -0.39, "r²SCAN+rVV10": -0.03, "rev-vdW-DF2": 0.43}, "notes_on_the_results": {"caution": ["At the charge 0 the adatom has sunk in and pushed the atom under it towards the other face, nearly as a split interstitial, so this isn't a plain adatom's value."]}}, "energy_released_as_the_free_neutral_atom_joins_the_sheet_eV": {"HSE06": 2.64, "r²SCAN+rVV10": 3.36, "rev-vdW-DF2": 3.58}, "charge_with_the_Fermi_level_at_mid_gap": {"HSE06": "+1", "screened hybrid": "+1", "r²SCAN+rVV10": "+1", "rev-vdW-DF2": "+1"}, "charges_stable_within_the_gap": {"HSE06": [2, 1, 0], "screened hybrid": [2, 1, 0]}, "charge_transition_levels": [{"transition": "(+2/+1)", "caution": "Some of these results are doubtful; see the notes after them.", "from_the_vacuum_eV": {"HSE06": -6.81, "screened hybrid": -6.98, "r²SCAN+rVV10": -7.13, "rev-vdW-DF2": -7.43, "r²SCAN+rVV10 with spin–orbit coupling": -7.13}, "above_the_valence_band_eV": {"HSE06": 0.64, "screened hybrid": 1.05, "r²SCAN+rVV10": -0.01, "rev-vdW-DF2": -0.49, "r²SCAN+rVV10 with spin–orbit coupling": -0.02}, "below_the_conduction_band_eV": {"HSE06": 1.89, "screened hybrid": 2.53, "r²SCAN+rVV10": 1.97, "rev-vdW-DF2": 1.97, "r²SCAN+rVV10 with spin–orbit coupling": 1.98}, "notes_on_the_results": {"caution": ["At the charge +1 the adatom has sunk in and pushed the atom under it towards the other face, nearly as a split interstitial, so this level may join two forms."]}}, {"transition": "(+1/0)", "caution": "Some of these results are doubtful; see the notes after them.", "from_the_vacuum_eV": {"HSE06": -5.82, "screened hybrid": -5.83, "r²SCAN+rVV10": -5.78, "rev-vdW-DF2": -5.93, "r²SCAN+rVV10 with spin–orbit coupling": -5.77}, "above_the_valence_band_eV": {"HSE06": 1.62, "screened hybrid": 2.2, "r²SCAN+rVV10": 1.33, "rev-vdW-DF2": 1.01, "r²SCAN+rVV10 with spin–orbit coupling": 1.34}, "below_the_conduction_band_eV": {"HSE06": 0.91, "screened hybrid": 1.39, "r²SCAN+rVV10": 0.62, "rev-vdW-DF2": 0.47, "r²SCAN+rVV10 with spin–orbit coupling": 0.62}, "notes_on_the_results": {"caution": ["At the charges +1 and 0 the adatom has sunk in and pushed the atom under it towards the other face, nearly as a split interstitial, so this isn't a plain adatom's value."]}}], "agreement_of_the_methods": "HSE06, r²SCAN+rVV10 and rev-vdW-DF2 disagree on the sign of the formation energy from the elements, and span 0.82 eV, or 191% of the largest. HSE06, screened hybrid, r²SCAN+rVV10 and rev-vdW-DF2 agree on its charge at mid-gap. From the vacuum, the 4 functionals' (+2/+1) levels span 0.62 eV, or 25% of HSE06's gap. From the vacuum, the 4 functionals' (+1/0) levels span 0.15 eV, or 6% of HSE06's gap.", "states": [{"charge": 2, "method": "HSE06", "net_spin_μB": 5, "structure": "One Mn lies 1.27 Å beyond the sheet's outer plane of atoms, in line with a site of S on the sheet's far side along the normal, with 3 S at 2.38 Å.", "largest_moments_μB": ["Mn 4.63", "S 0.06", "S 0.06", "S 0.06"], "Bader_charges_e": ["Mn +1.29"], "one_electron_levels_in_the_gap_eV": {"HSE06": ["2.34: up, empty, 63% on S, 34% on Sn"], "r²SCAN+rVV10 with spin–orbit coupling": ["1.75: empty"]}, "charge_correction_eV": 2.64, "nearest_atoms": ["Mn 0.00 0.00 2.79", "S 1.80 1.04 1.63", "S 0.00 -2.08 1.62", "S -1.80 1.04 1.62", "Sn 1.86 -1.07 0.08", "Sn -1.86 -1.07 0.08", "Sn 0.00 2.15 0.08"], "next_states_found": [{"higher_by_eV": {"HSE06": 0.21}, "net_spin_μB": 5, "structure": "One Mn lies 1.27 Å beyond the sheet's outer plane of atoms, in line with a site of Sn along the normal, with 3 S at 2.39 Å and 1 Sn at 3.02 Å."}]}, {"charge": 1, "method": "HSE06", "net_spin_μB": 4, "structure": "One Mn lies 0.50 Å beyond the sheet's outer plane of atoms, in line with a site of Sn along the normal, with 3 S at 2.34 Å and 1 Sn at 2.65 Å. Of the host's atoms, these have drawn apart: S–Sn from 2.56 to 3.28 Å (×3).", "largest_moments_μB": ["Mn 4.24", "Sn -0.20", "S -0.06", "S -0.06", "S -0.06"], "Bader_charges_e": ["Mn +1.10"], "one_electron_levels_in_the_gap_eV": {"HSE06": ["2.18: up, empty, 57% on S, 34% on Sn, 10% on Mn", "0.45: down, filled, 58% on S, 23% on Sn, 19% on Mn"], "r²SCAN+rVV10 with spin–orbit coupling": ["0.23 (×3): filled", "1.70: empty"]}, "charge_correction_eV": 0.66, "nearest_atoms": ["Mn 0.00 0.00 1.90", "S 0.00 2.32 1.57", "S 2.01 -1.16 1.57", "S -2.01 -1.16 1.57", "Sn 0.00 0.00 -0.75"], "next_states_found": [{"higher_by_eV": {"HSE06": 0.55}, "net_spin_μB": 6, "structure": "One Mn lies 0.96 Å beyond the sheet's outer plane of atoms, in line with a site of Sn along the normal, with 3 S at 2.38 Å and 1 Sn at 2.99 Å. Of the host's atoms, these have drawn apart: S–Sn from 2.56 to 3.08 Å and S–Sn from 2.56 to 3.09 Å (×2)."}, {"higher_by_eV": {"HSE06": 0.68}, "net_spin_μB": 6, "structure": "One Mn lies 1.23 Å beyond the sheet's outer plane of atoms, in line with a site of S on the sheet's far side along the normal, with 3 S at 2.38 Å."}]}, {"charge": 0, "method": "HSE06", "net_spin_μB": 5, "structure": "One Mn lies 0.52 Å beyond the sheet's outer plane of atoms, in line with a site of Sn along the normal, with 3 S at 2.39 Å and 1 Sn at 2.67 Å. Of the host's atoms, these have drawn apart: S–Sn from 2.56 to 3.35 Å (×3).", "largest_moments_μB": ["Mn 4.47", "S 0.05", "S 0.05", "S 0.05"], "Bader_charges_e": ["Mn +1.13"], "one_electron_levels_in_the_gap_eV": {"HSE06": ["0.11 (×2): up, filled, 85% on S, 8% on Mn, 7% on Sn", "1.61: up, filled, 58% on S, 31% on Sn, 11% on Mn", "0.82: down, filled, 56% on S, 27% on Sn, 17% on Mn"], "r²SCAN+rVV10 with spin–orbit coupling": ["0.30 (×2): filled", "0.56: filled", "1.55: filled"]}, "nearest_atoms": ["Mn 0.00 0.00 1.91", "S 0.00 2.37 1.60", "S 2.06 -1.19 1.60", "S -2.06 -1.19 1.60", "Sn 0.00 0.00 -0.76"]}], "lowest_neutral_shapes_of_the_search": [{"method": "r²SCAN+rVV10, roughly, in the small cell", "above_the_lowest_eV": 0.0, "net_spin_μB": 5, "structure": "One Mn lies 0.47 Å beyond the sheet's outer plane of atoms, in line with a site of Sn along the normal, with 3 S at 2.35 Å and 1 Sn at 2.63 Å. Of the host's atoms, these have drawn apart: S–Sn from 2.57 to 3.33 Å and S–Sn from 2.57 to 3.35 Å (×2)."}, {"method": "r²SCAN+rVV10, roughly, in the small cell", "above_the_lowest_eV": 1.21, "net_spin_μB": 1, "structure": "One Mn lies 0.33 Å beyond the sheet's outer plane of atoms, in line with a site of Sn along the normal, with 3 S at 2.19 (×2) and 2.24 Å and 1 Sn at 2.46 Å. Of the host's atoms, these have drawn apart: S–Sn from 2.57 to 3.10 Å and S–Sn from 2.57 to 3.20 Å (×2)."}, {"method": "r²SCAN+rVV10, roughly, in the small cell", "above_the_lowest_eV": 1.24, "net_spin_μB": 5, "structure": "One Mn lies 1.20 Å beyond the sheet's outer plane of atoms, in line with a site of S on the sheet's far side along the normal, with 3 S at 2.33 and 2.36 (×2) Å."}], "run_times": ["r²SCAN+rVV10 single point in our DFT code (36 atoms): 12 s on 4 vCPUs (AMD EPYC).", "r²SCAN+rVV10 rough relaxations of the search, up to eight in turn, in our DFT code, 16 runs (37 atoms): 161 to 2,126 s each on 4 vCPUs (AMD EPYC 9755).", "relaxations with a learned potential, and not DFT (37 atoms): 3 s on one shared H100.", "r²SCAN+rVV10 single point in our DFT code, 5 runs (108 to 109 atoms): 27 to 264 s each on 16 vCPUs (AMD EPYC, AMD EPYC 9755).", "r²SCAN+rVV10 relaxation in our DFT code, 12 runs (109 atoms): 181 to 312 s each on 16 vCPUs (AMD EPYC 9755).", "HSE06 single point in our DFT code (108 atoms): 14 s on one H100.", "HSE06 relaxation in our DFT code, 11 runs (109 atoms): 15 to 28 s each on one H100.", "HSE06 search for a lower electronic state in our DFT code, 3 runs (109 atoms): 32 to 40 s each on one H100.", "r²SCAN+rVV10 search for a lower electronic state in our DFT code, 3 runs (109 atoms): 333 to 422 s each on 16 vCPUs (AMD EPYC 9755, Intel Xeon 6975P-C).", "screened hybrid single point in our DFT code (108 atoms): 26 s on one H200.", "screened hybrid single point with a search for a lower electronic state in our DFT code, 3 runs (109 atoms): 74 to 79 s each on one H100.", "rev-vdW-DF2 single point in our DFT code (108 atoms): 23 s on 16 vCPUs (AMD EPYC).", "rev-vdW-DF2 relaxation with a search for a lower electronic state in our DFT code, 3 runs (109 atoms): 322 to 453 s each on 16 vCPUs (AMD EPYC 9755).", "r²SCAN+rVV10 spin–orbit single point in our DFT code (108 atoms): 13 s on one H200.", "r²SCAN+rVV10 spin–orbit single point with a search for a lower electronic state in our DFT code, 3 runs (109 atoms): 32 to 34 s each on one H100."]}